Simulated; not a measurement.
{"formula": "PtAsS", "space_group": "Pca2_1", "property": "electric field gradients and quadrupole couplings", "method": {"name": "r²SCAN", "program": "dft", "known_error": "In our tests on 74 crystals, 83 quadrupole couplings of various elements lay typically 10% from the measured ones, and within 25% four times in five, though small ones can be far off."}, "notes": ["The gradients are for atoms at rest. Vzz is the tensor's principal value of largest size. A coupling is the size of eQVzz/h, for the isotope's tabulated quadrupole moment Q (Stone, IAEA, INDC(NDS)-0833, 2021).", "Spin–orbit coupling is left out, which can move the gradients at and beside Pt. In our tests it moved some heavy elements' by next to nothing, and Bi's in Bi₂Se₃ by over half."], "caution": "Some of these results are doubtful; see the notes after them.", "structure": {"cell": {"a": 5.919, "b": 5.914, "c": 6.156}, "sites": [["Pt", "4a", -0.0034, 0.2481, 0], ["As", "4a", 0.1123, 0.8644, 0.1201], ["S", "4a", 0.1151, 0.3632, 0.4097]], "relaxed_in": "r²SCAN", "starting_structure": "a calculated one from the Alexandria database"}, "values": {"sites": {"Pt": {"Vzz_1e21_V_per_m2": null}, "As": {"Vzz_1e21_V_per_m2": 16.9, "asymmetry": 0.19, "Vzz_axis": "towards a neighbouring S", "isotope": "75As", "quadrupole_coupling_size_MHz": 127, "highest_NQR_line_MHz": 64.0}, "S": {"Vzz_1e21_V_per_m2": 6.13, "asymmetry": 0.83, "isotope": "33S", "quadrupole_coupling_size_MHz": 10.3, "highest_NQR_line_MHz": 5.7}}}, "ground_state": {"method": "r²SCAN", "program": "dft", "energy_above_hull_meV_per_atom": 79, "magnetic_order": "none"}, "notes_on_the_results": {"notes": ["In 10²¹ V/m², Vzz comes out as +4.02 (asymmetry 0.12) at Pt. That isn't given as a value, since it's what is left of large parts that cancel, on which our codes have disagreed.", "By Löwdin's projections, As's p orbital along the axis of Vzz holds 0.86 electrons, and the two across it 1.17 each on average. These counts move charge from anions to cations, so they compare only between sites with like neighbours, and to about 0.03 electron. In our tests such counts followed large changes of a gradient, but not always those of about 10%.", "At S, a coarser mesh of k-points may change the gradient by up to a quarter, or by 0.04 × 10²¹ V/m² where it is small.", "Where the asymmetry is near 1, Vzz's sign and axis say little.", "The remaining notes are on the crystal's structure and ground state.", "Another structure of this formula, one from the Materials Project in space group P2_13, lies 7 meV per atom below the crystal."]}, "run_times": {"this_property": ["r²SCAN single point with electric field gradients (12 atoms, 896 k-points): 22 s on 16 vCPUs (AMD EPYC).", "r²SCAN single point with electric field gradients (12 atoms, 392 k-points): 77 s on 4 vCPUs (Intel Xeon).", "r²SCAN single point (12 atoms, 392 k-points): 2.1 min on 4 vCPUs (Intel Xeon).", "Together these used 19 vCPU-minutes."]}}